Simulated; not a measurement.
{"formula": "BaPdAl2", "space_group": "Cmcm", "property": "Bader charges", "method": {"name": "r²SCAN, with Bader's analysis of the density", "program": "our DFT code", "known_error": "In our tests on over 100 crystals, our DFT code's and VASP's mean charges of an element differed by 0.01 e in the median, and by about 0.3 e at most, in perchlorates, where our DFT code's match a calculation with all the electrons."}, "notes": ["A Bader charge is not an oxidation state: in a salt it's usually smaller, and in an alloy it also counts how the atoms share the space.", "Our own script averages the atoms' charges, and gives any maximum of the density on a bond between two like atoms of a non-metal or metalloid to those atoms.", "Electrons between the atoms, as in an electride, count as an atom's unless the density has a maximum there."], "values": {"mean_charges_e": {"Ba": 1.18, "Pd": -2.88, "Al": 0.85}, "mean_basin_volumes_Å3": {"Ba": 29.4, "Pd": 33.7, "Al": 17.8}}, "structure": {"cell": {"a": 4.312, "b": 12.3, "c": 7.442}, "sites": [["Ba", "4c", 0, 0.0392, 0.25], ["Pd", "4c", 0, 0.7763, 0.25], ["Al", "8f", 0, 0.3079, 0.0638]], "relaxed_in": "r²SCAN", "starting_structure": "a calculated one from the Alexandria database"}, "ground_state": {"method": "r²SCAN", "program": "our DFT code", "energy_above_hull_meV_per_atom": 0, "magnetic_order": "none"}, "run_times": {"this_property": ["Our DFT code, r²SCAN single point with Bader charges (8 atoms, 480 k-points): 29 s on 4 vCPUs (AMD EPYC)."]}}